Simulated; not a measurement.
{"formula": "MnNi2Cu", "space_group": "I4/mmm", "property": "magnetocrystalline anisotropy and orbital moments", "method": {"name": "r²SCAN with spin–orbit coupling, in the projected form, by second variation, summed by tetrahedra", "program": "dft", "known_error": "On 20 ferromagnetic metals in our tests, given their measured structures and orders, it had the measured easy direction for 16 and the anisotropy constant within a factor of two for 10, but another order can reverse its sign. r²SCAN has no unique form for spins that can tilt. On 60 random magnets with small cells, in the DFT code but with smearing, older PAW data and coarser k-meshes, the spin–orbit part in its multicollinear form, which we trust less, differed from the projected form's by a median of 21%, and had the other sign for 6. In the projected form, second variation came within 10% of self-consistent runs for 56 of the 58 of those that had both."}, "notes": ["The anisotropy field is 2K/M, the magnetic hardness is √(K/μ₀M²), and the bound on the energy product is for a coercivity as large as that field.", "The anisotropy is for 0 K, and includes the dipolar energy. We haven't tested the orbital moments against measurements.", "The remaining notes are on the crystal's structure and ground state.", "r²SCAN can give a metal moments that are too large, or that the real one lacks, and can choose the wrong order."], "caution": "The crystal's structure or ground state is in some doubt; see the notes after the results.", "structure": {"cell": {"a": 3.66, "c": 6.829}, "sites": [["Mn", "2a", 0, 0, 0], ["Ni", "4d", 0, 0.5, 0.25], ["Cu", "2b", 0, 0, 0.5]], "relaxed_in": "r²SCAN", "starting_structure": "a calculated one from the Alexandria database"}, "values": {"anisotropy_constant_MJ_per_m3": 0.37, "anisotropy_energy_meV_per_magnetic_atom": 0.11, "easy_axis": "c", "direction_is_clear_of_the_k_point_error": true, "anisotropy_field_T": 0.81, "magnetic_hardness_parameter": 0.59, "bound_on_the_energy_product_kJ_per_m3": 266, "spin_magnetisation_T": 1.16, "orbital_moments_μB": {"spins along c": {"Mn": 0.012, "Ni": 0.026, "Cu": 0.003}, "spins along a": {"Mn": 0.017, "Ni": 0.028, "Cu": 0.003}}}, "ground_state": {"method": "r²SCAN", "program": "dft", "energy_above_hull_meV_per_atom": 74, "magnetic_order": "ferromagnetic"}, "notes_on_the_results": {"notes": ["Spin–orbit coupling is added to the collinear state by second variation. In r²SCAN the spin moments within atomic spheres are Mn 3.56, Ni 0.50, Cu 0.04 μB. The magnetic atoms are taken to be those of Mn.", "The easy axis is c. Spins at right angles to it, along a, cost 0.106 meV per magnetic atom more, so K = 0.371 MJ/m³, to within about 0.021 from the k-points and how they are summed.", "In meV per magnetic atom, the energy along a less that along c is made of +0.102 from spin–orbit coupling in second variation with smearing, −0.002 from removing the smearing and +0.006 from the dipolar fields between the atoms (without a sample's shape). Half the change in each element's spin–orbit energy is Mn −0.144, Ni +0.203, Cu +0.038. That splits what two elements cause together equally between them, and would add up to the first part if second order were exact.", "Orbital moments are means over a site's atoms, projected on orthogonalised (Löwdin) atomic orbitals, in second variation, and positive where parallel to the atom's spin.", "The dipolar part is summed over the spin density of the run without spin–orbit coupling. It leaves out each atom's field on itself, taking an atom to be all the points that lie nearest to it. With touching spheres as the atoms, it would be +0.005 meV per magnetic atom, in place of +0.006.", "In its projected form, r²SCAN sees the spin density only along the direction that is being tested, so a tilt of the spins away from that direction has no exchange field.", "The finest k-mesh has 6,912 points. The directions' energies are summed on it by tetrahedra, which have no smearing but converge more slowly with the k-mesh. The density, the spin and orbital moments and the elements' shares have a Gaussian smearing of 0.1 eV. The PAW data and the cutoff, of 528 eV, are the defaults of the DFT code.", "The remaining notes are on the crystal's structure and ground state.", "Another structure of this formula, one from Alexandria in space group P4/mmm, lies 32 meV per atom below the crystal."]}, "run_times": {"this_property": ["r²SCAN single point (4 atoms, 864 k-points, spin-polarised): 20 s on 4 vCPUs (Intel Xeon).", "NumPy and SciPy, dipolar sum over the spin density: 3 s on 4 vCPUs (Intel Xeon).", "r²SCAN single point with force-theorem magnetic anisotropy, continued from the converged state (4 atoms, 864 k-points, 6,912-point k-mesh for the non-self-consistent bands, spin-polarised): 2.4 min on 4 vCPUs (Intel Xeon).", "Together these used 11 vCPU-minutes."]}}